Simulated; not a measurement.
{"material": "amorphous Ge₃₄As₁₅Se₅₁", "nominal_atomic_percent": {"As": 15.0, "Ge": 34.0, "Se": 51.0}, "how_its_cells_were_made": "A learned potential (a NEP) cooled 6 melts of about 100 atoms (starting temperature 1200 K) at 0.7 K/ps, under 0.3 GPa, and another, PET-MAD, annealed them. VASP, in r²SCAN+rVV10 without spin, then relaxed each glass's atoms and volume at 0 K. The melts were cooled under a load, which was chosen to bring six trial glasses near their measured densities. So fast a quench leaves more disorder than a real glass has, and the composition may really crystallise or unmix.", "cell": "Number 4 of 6. One cell's values scatter about the glass's.", "atoms_in_the_cell": {"As": 16, "Ge": 35, "Se": 53}, "structure": {"method": "A learned potential's quench, last relaxed in r²SCAN+rVV10 by our DFT code.", "cubic_cell_side_angstrom": 14.22, "positions_angstrom": {"As": [[2.37, 1.9, 9.06], [0.18, 0.43, 4.06], [13.89, 6.33, 1.42], [6.63, 3.83, 12.33], [8.27, 9.38, 8.99], [3.51, 2.16, 11.23], [12.06, 1.44, 10.36], [14.18, 0.15, 10.4], [6.97, 8.12, 7.3], [1.45, 8.24, 12.47], [0.44, 12.26, 3.31], [6.03, 12.33, 12.59], [5.05, 9.72, 10.11], [4.62, 8.47, 8.07], [10.57, 8.59, 8.2], [8.16, 7.9, 11.01]], "Ge": [[10.87, 0.13, 4.83], [8.33, 12.11, 3.58], [2.24, 4.16, 11.78], [0.63, 8.36, 0.56], [4.59, 10.32, 6.51], [10.53, 0.03, 11.8], [2.69, 3.3, 4.91], [2.51, 10.51, 12.38], [7.68, 9.49, 0.04], [8.44, 3.93, 4.41], [11.01, 10.67, 4.01], [7.34, 1.46, 12.34], [13.1, 9.4, 3.45], [0.19, 3.14, 0.72], [11.67, 7.16, 0.39], [8.78, 12.98, 10.52], [11.87, 2.9, 2.5], [8.97, 5.2, 7.65], [2.49, 8.95, 3.97], [13.36, 8.99, 12.03], [1.19, 10.73, 5.08], [0.42, 7.37, 6.57], [5.16, 5.63, 5.23], [0.94, 5.2, 8.63], [5.48, 1.29, 3.9], [4.97, 4.01, 10.08], [3.81, 13.98, 6.04], [6.13, 4.76, 1.76], [10.34, 7.04, 10.16], [13.53, 12.46, 11.83], [6.61, 11.65, 9.33], [7.7, 12.03, 0.26], [7.4, 6.44, 0.5], [1.92, 0.56, 2.31], [11.67, 0.1, 8.35]], "Se": [[13.46, 5.34, 6.92], [9.95, 12.7, 8.4], [4.46, 10.94, 13.74], [2.92, 4.1, 7.86], [9.37, 1.24, 13.52], [3.71, 5.89, 11.14], [6.27, 11.92, 6.87], [1.37, 7.55, 8.74], [3.01, 11.01, 10.13], [2.54, 9.25, 1.63], [8.46, 3.09, 6.63], [13.01, 10.61, 10.37], [7.58, 0.91, 10.08], [1.66, 4.79, 14.08], [8.86, 10.21, 4.95], [4.78, 9.36, 4.33], [9.26, 9.53, 12.36], [8.52, 14.08, 4.97], [8.57, 5.02, 13.15], [10.36, 4.73, 9.5], [1.66, 1.08, 5.88], [8.68, 8.0, 1.7], [13.83, 13.26, 8.3], [1.72, 6.82, 4.67], [12.2, 7.22, 3.01], [12.29, 6.91, 11.59], [10.19, 11.83, 2.08], [3.51, 2.3, 2.59], [0.93, 0.97, 0.17], [10.02, 7.05, 6.47], [12.72, 9.59, 0.16], [13.53, 9.5, 6.14], [11.72, 1.63, 6.45], [5.89, 7.93, 13.71], [6.87, 6.0, 8.43], [5.58, 0.33, 13.51], [10.69, 4.45, 3.82], [5.09, 3.02, 5.71], [12.1, 3.4, 0.15], [2.73, 12.58, 2.47], [4.26, 5.58, 2.91], [12.07, 12.38, 5.38], [2.56, 11.68, 6.8], [6.34, 12.17, 2.36], [5.07, 3.65, 14.14], [11.32, 0.63, 2.51], [7.35, 2.76, 2.6], [1.05, 12.07, 13.38], [7.52, 6.06, 4.4], [0.13, 4.18, 10.58], [11.83, 12.98, 13.34], [14.15, 3.43, 3.1], [4.16, 0.46, 8.38]]}}, "density": {"method": "The volume that VASP's r²SCAN+rVV10 gave after the learned potential's quench.", "known_error": "It was about 4% under the measured density in 32 chalcogenide glasses and films.", "g_per_cm3": 4.58}, "thermal_conductivity": {"method": "Calculated by the harmonic theory of Allen and Feldman, in r²SCAN+rVV10 without spin, by our plane-wave PAW DFT code. That relaxed the cell's atoms again at its volume, to 0.003 eV/Å, and found its force constants by perturbation theory, at 300 eV and Γ. They were interpolated to 4×4×4 wavevectors, with the long-ranged forces of the Born charges. A mode's diffusivity sums its couplings to the others by the heat flux, and we gave that sum's delta function a Gaussian's standard deviation of 0.41 meV, which is four spacings of the lower half of the modes. The modes have Bose–Einstein statistics, and the structure is frozen at every temperature. Anharmonicity, the long free paths of sound waves, any electrons' heat and a film's interfaces are left out.", "known_error": "It usually reads low, and it failed its check on changes. For about 35 chalcogenide glasses and films at room temperature, it gave a median of about 0.75 of the measured value, and 0.6 to 1.15 for eight in ten. Most bulk selenides read about 0.7, as did Ge₂Sb₂Te₅, the best-measured film, while one laboratory's films and two Te-rich glasses mostly read high. It followed the changes among bulk Ge–Ga–Se glasses, but among like tellurides it did worse than assuming none. Other temperatures are unchecked, and many such glasses soften or crystallise below 600 K.", "at_300_k_w_per_m_k": 0.161, "along_x_y_and_z_at_300_k_w_per_m_k": [0.157, 0.161, 0.165], "by_temperature_w_per_m_k": {"100 K": 0.143, "150 K": 0.153, "200 K": 0.157, "250 K": 0.16, "300 K": 0.161, "400 K": 0.162, "500 K": 0.163, "600 K": 0.163}}, "dielectric_response": {"method": "Perturbation theory in r²SCAN+rVV10 by our DFT code, on one shifted k-point, with the ions' part from the harmonic modes at Γ. One soft mode can dominate that part in a cell.", "known_error": "These weren't checked against measurements, and defect levels in a quenched cell's gap can inflate them. In 99 chalcogenide cells the electronic constant was a median 6% above that of a method in VASP, and the static one 9%.", "electronic_dielectric_constant": 9.0, "static_dielectric_constant": 13.6, "mean_born_charges_e": {"As": 0.25, "Ge": 2.17, "Se": -1.51}}, "run_times": ["r²SCAN+rVV10 relaxation, perturbation theory with a field and Allen–Feldman sums in our DFT code (104 atoms): 1,200 s on 16 vCPUs (AMD EPYC)."]}